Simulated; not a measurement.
{"formula": "AgAu3", "space_group": "P6_3/mmc", "property": "optical response and colour of a metal", "method": {"name": "r²SCAN", "program": "dft", "known_error": "In our tests on 21 metals, its reflectance near 633 nm missed the measured one by 4 percentage points in the median, but by 19 to 28 in copper, TiN and AuAl₂, and in an earlier test by 38 in VN."}, "notes": ["The spectrum is that of independent particles, without local fields or spin–orbit coupling. The free electrons' damping isn't calculated, but taken as 0.1 eV. The transitions between bands are smeared by 0.1 eV, and their lifetimes, which would smooth peaks and dips, are left out.", "A reflectance is a flat surface's at normal incidence, and the colour is that of its mirror reflection in daylight. They and ε are means over polarisations. The film is free-standing and has that mean ε, and the sunlight is AM1.5G. The sphere is far smaller than the wavelength, and a value for a range is a mean over photon energy.", "r²SCAN puts the filled d bands of Ag and Au too high, so any transitions from them begin too low, in a true metal by some tenths of an eV.", "The lowest plasmon is taken as the first energy at which ε₁ rises through zero with an ε₂ under 2, or under 5 if that zero is sharp. The strongest peak of energy loss can lie far higher. Over 8 eV ε₁ often grazes zero, so the plasmon can be many eV wide, and another zero could have counted. Its energy hasn't been tested against measurement."], "structure": {"cell": {"a": 5.779, "c": 4.84}, "sites": [["Ag", "2c", "1/3", "2/3", 0.25], ["Au", "6h", 0.8329, 0.6658, 0.25]], "relaxed_in": "r²SCAN", "starting_structure": "a calculated one from the Materials Project"}, "values": {"unscreened_plasma_energy_of_free_electrons_eV": 7.73, "least_unscreened_plasma_energy_over_polarisations_eV": 7.4, "polarisation_of_plasmon_and_onset": "along c", "lowest_plasmon_eV": 22.42, "interband_onset_eV": null, "reflectance_percent": {"450 nm": 49, "550 nm": 64, "633 nm": 87, "650 nm": 89}, "permittivity_at_633_nm": {"ε1": -13, "ε2": 3.4}, "interband_ε2": {"0.5 eV": 70, "0.75 eV": 22, "1 eV": 9.2, "1.25 eV": 4.8, "1.5 eV": 3.5, "2 eV": 2.6, "3 eV": 7.0, "5 eV": 4.3}, "plasmonic_quality_−ε1/ε2_at_633_nm": 3.7, "colour_CIELAB": {"L*": 86, "a*": 11, "b*": 17, "C*": 20}, "sunlight_absorbed_by_an_opaque_piece_percent": 19, "daylight_through_a_10_nm_film_percent": 54, "width_of_hyperbolic_range_eV": 0.0, "absorption_of_a_small_sphere_in_water_um2_per_um3": {"400 to 700 nm": 32, "700 to 1350 nm": 1.0}, "mean_interband_ε2_from_800_to_2500_nm": 16}, "ground_state": {"method": "r²SCAN", "program": "dft", "energy_above_hull_meV_per_atom": 10, "magnetic_order": "none"}, "notes_on_the_results": {"notes": ["The free electrons' plasma energy is 7.73 eV (7.4 across c and 8.4 along c). The plasmon is given for light polarised along c, where the crystal conducts best. That polarisation's ε₁ first rises through zero at 5.75 eV, but with an ε₂ of 3.6 that is too damped to count as a plasmon. With such a loss a zero counts only if its width is under a fifth of its energy, and this one's width is more than that energy. The lowest zero that is sharp, or has little loss, is the plasmon at 22.42 eV.", "Up to 8 eV, the mean ε₂ of the transitions between bands has a local peak of 7.5 at 2.8 eV. For light polarised along c, the ε₂ of the transitions between bands is already over 1 at 0.3 eV, the lowest energy that is looked at, so no onset is given. A clear window, in which it stays under 1 just above the plasmon, is looked for only where the plasmon lies under 5 eV.", "The absorption of a small sphere of it in water has no strong, clear peak between 0.5 and 5 eV, but rises to 85 μm² per μm³ by 5 eV. The sphere's plasmon needs ε₁ near −3.5 and a small ε₂.", "From 5.58 eV to 5.74 eV, ε₁ is negative for one polarisation and positive for another. But to count as hyperbolic it has to be larger in size than ε₂ in both, and no such range is 0.05 eV wide. Within that stretch it comes nearest at 5.64 eV, where ε is 0.10 + 3.6i across c and −0.10 + 3.6i along c.", "The remaining notes are on the crystal's structure and ground state.", "The crystal lies 10 meV per atom above another structure of this formula, one from the Materials Project in space group Pm-3m."]}, "run_times": {"this_property": ["r²SCAN single point with independent-particle optics (8 atoms, 576 k-points, 120 bands, k·p interpolation between the k-points): 1.8 min on 4 vCPUs (Intel Xeon)."]}}